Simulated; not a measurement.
{"formula": "Mg3Au4Ge", "space_group": "R-3m", "property": "electric field gradients and quadrupole couplings", "method": {"name": "r²SCAN", "program": "dft", "known_error": "In our tests on 74 crystals, 83 quadrupole couplings of various elements lay typically 10% from the measured ones, and within 25% four times in five, though small ones can be far off."}, "notes": ["Spin–orbit coupling is left out, which can move the gradients at and beside Au. In our tests it moved some heavy elements' by next to nothing, and Bi's in Bi₂Se₃ by over half."], "caution": "Some of these results are doubtful; see the notes after them.", "structure": {"cell": {"a": 4.611, "c": 22.996}, "sites": [["Mg", "3a", 0, 0, 0], ["Mg", "6c", 0, 0, 0.2496], ["Au", "6c", 0, 0, 0.122], ["Au", "6c", 0, 0, 0.3716], ["Ge", "3b", 0, 0, 0.5]], "relaxed_in": "r²SCAN", "starting_structure": "a calculated one from the Alexandria database"}, "values": {"sites": null}, "ground_state": {"method": "r²SCAN", "program": "dft", "energy_above_hull_meV_per_atom": 85, "magnetic_order": "none"}, "notes_on_the_results": {"notes": ["The gradients are for atoms at rest. Vzz is the tensor's principal value of largest size, in 10²¹ V/m², and η its asymmetry. C_Q is the size of eQVzz/h, for ¹⁹⁷Au, which has spin 3/2 and Q = +547 mb (Stone, IAEA, INDC(NDS)-0833, 2021). A site's number counts its element's sites in the structure's order. None is given as a value, since a gradient at Au didn't settle.", "The gradient at Au1 didn't settle, since its Vzz of about +0.65 changes by 0.35 on a coarser mesh of k-points.", "At Au2, Vzz = −0.67 along c (along its bonds to Ge and Mg) and η = 0, so ¹⁹⁷Au has C_Q = 8.83 MHz and its NQR line at 4.42 MHz.", "By Löwdin's projections, Au2's d orbitals hold 9.81 electrons, and dxy + dx²−y² − (dxz + dyz)/2 − dz² is +0.02, with z along the axis of Vzz. These counts move charge from anions to cations, so they compare only between sites with like neighbours, and to about 0.03 electron. A positive imbalance makes Vzz more positive, but uneven p orbitals, which aren't counted, often outweigh it.", "Vzz at other sites: Mg1 −0.06, Mg2 +0.16, Ge +1.85.", "At another element's site that isn't called unsure, a coarser mesh of k-points may change the gradient by up to a quarter, or by 0.04 × 10²¹ V/m² where it is small."]}, "run_times": {"this_property": ["r²SCAN single point with electric field gradients (8 atoms, 2,916 k-points, 800 eV cutoff): 40 s on 16 vCPUs (AMD EPYC).", "r²SCAN single point with electric field gradients (8 atoms, 1,372 k-points, 800 eV cutoff): 61 s on 4 vCPUs (AMD EPYC).", "r²SCAN single point (8 atoms, 784 k-points): 23 s on 4 vCPUs (AMD EPYC).", "Together these used 16 vCPU-minutes."]}}